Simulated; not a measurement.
{"formula": "Tl3Cr2Cl9", "space_group": "P6_3/mmc", "property": "refractive index and optical absorption", "method": {"name": "r²SCAN+U+rVV10 by independent particles, moved to HSE06's gap, without excitons, local fields, phonons or spin–orbit coupling", "program": "dft", "known_error": "We have no test on magnets, and in our tests on 54 other crystals with direct gaps over 1.2 eV, it missed the refractive index measured below the gap by 3% on average."}, "notes": ["In a magnet one shift for all transitions is crude, and those within an ion's own shell, which colour many such crystals, are missing. Its magnetic order, with its orbitals, has less symmetry than the given structure, and so adds to any difference between polarisations. Domains, or warmth, would average that part out. If p, d or f levels of Tl form a band edge, spin–orbit coupling mixes them, which can brighten a weak or forbidden transition, though not one that parity forbids, and can shrink the spread between polarisations.", "The onsets share the error of HSE06's gap. In our tests on 44 magnetic insulators of 3d metals, HSE06 missed the measured gap, mostly an edge of absorption, by 0.7 eV on average, and was usually too wide.", "The remaining notes are on the crystal's structure and ground state.", "In our tests on five chlorides and bromides, the gap in r²SCAN with a U was up to 1.5 eV too narrow.", "r²SCAN+U+rVV10 can choose the wrong magnetic order, or give one to a crystal that really has none."], "caution": "Some of these results are doubtful; see the notes after them.", "structure": {"cell": {"a": 6.837, "c": 17.194}, "sites": [["Tl", "2b", 0, 0, 0.25], ["Tl", "4f", "1/3", "2/3", 0.0655], ["Cr", "4f", "1/3", "2/3", 0.6604], ["Cl", "6h", 0.509, 0.018, 0.25], ["Cl", "12k", 0.1718, 0.3436, 0.5876]], "relaxed_in": "r²SCAN+U+rVV10 (U = 1 eV on Cr)", "starting_structure": "a calculated one from the Alexandria database"}, "values": {"refractive_index_at_long_wavelengths": 2.04, "electronic_permittivity": 4.17, "refractive_index_at_589_nm": 2.11, "refractive_index_at_589_nm_by_polarisation": {"across c": 2.1, "along c": 2.13}, "birefringence_at_long_wavelengths": 0.025, "birefringence_at_589_nm": 0.032, "abbe_number": 22, "onset_of_direct_absorption_at_1_per_μm_eV": 3.67, "onset_above_band_gap_eV": 0.09, "onset_of_direct_absorption_at_10_per_μm_eV": 4.54, "direct_absorption_at_589_nm_per_μm": 0, "efficiency_of_an_ideal_solar_cell_0.5_μm_thick_by_direct_absorption_percent": 0.7}, "ground_state": {"method": "r²SCAN+U+rVV10", "program": "dft", "energy_above_hull_meV_per_atom": 0, "magnetic_order": "antiferromagnetic"}, "notes_on_the_results": {"notes": ["Every transition is moved up by 0.93 eV, which makes the least direct gap 3.57 eV, as in HSE06. That is also its band gap.", "The transition across r²SCAN+U+rVV10's least direct gap is weak: its Kane energy 2|p|²/m is 0.06 eV, as a mean over polarisations (0.01 across c and 0.16 along c). Several states lie at each end, and the Kane energy is summed over those at one end. The first transition at that point whose mean Kane energy is 1 eV or more lies 1.88 eV higher.", "Some polarisation reaches 1 per μm at 3.58 eV, and at 3.76 eV all of them do, a spread of 0.18 eV. By axis, it is first reached at 3.75 eV across c and 3.58 eV along c.", "Up to 11 eV, the mean ε₂, smoothed by 0.1 eV, has peaks of 1.7 at 4.8 eV and 6.7 at 6.9 eV.", "The order of its spins splits polarisations that the given structure makes alike, so the spread of the onsets is unsure, and the birefringence may owe something to that order."]}, "run_times": {"this_property": ["HSE06 single point with band energies (56 atoms, 4 k-points, bands at 2 k-points, spin-polarised): 54 s on 32 vCPUs (AMD EPYC).", "r²SCAN+U+rVV10 single point with independent-particle optics (56 atoms, 54 k-points, 552 bands, k·p interpolation between the k-points, spin-polarised): 7.3 min on 16 vCPUs (Intel Xeon).", "r²SCAN+U+rVV10 single point with independent-particle optics (56 atoms, 54 k-points, 1 k-point for the optics, 150 empty bands, spin-polarised): 3.2 min on 16 vCPUs (Intel Xeon).", "Together these used 3.3 vCPU-hours."]}}